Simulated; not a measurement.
{"formula": "MnPt2", "space_group": "I4_1/amd", "property": "Bader charges", "method": {"name": "r²SCAN, with Bader's analysis of the density", "program": "our DFT code", "known_error": "In our tests on over 100 crystals, our DFT code's and VASP's mean charges of an element differed by 0.01 e in the median, and by about 0.3 e at most, in perchlorates, where our DFT code's match a calculation with all the electrons."}, "notes": ["Sites are numbered by element in the order of the structure's list, and are given only where an element's atoms differ by 0.05 e or more.", "A Bader charge is not an oxidation state: in a salt it's usually smaller, and in an alloy it also counts how the atoms share the space.", "Our own script averages the atoms' charges, and gives any maximum of the density on a bond between two like atoms of a non-metal or metalloid to those atoms.", "Electrons between the atoms, as in an electride, count as an atom's unless the density has a maximum there.", "The values leave out spin–orbit coupling.", "The remaining notes are on the crystal's structure and ground state.", "r²SCAN can give a metal moments that are too large, or that the real one lacks, and can choose the wrong order.", "r²SCAN's large moments on Mn made several metals' volumes over 5% too large in our tests."], "values": {"mean_charges_e": {"Mn": 1.04, "Pt": -0.52}, "charges_of_unlike_sites_e": {"Pt1": -0.42, "Pt2": -0.62}, "mean_basin_volumes_Å3": {"Mn": 10.1, "Pt": 17.4}}, "structure": {"origin_choice": 2, "cell": {"a": 3.897, "c": 23.581}, "sites": [["Mn", "8e", 0, 0.25, 0.2933], ["Pt", "8e", 0, 0.25, 0.1235], ["Pt", "8e", 0, 0.25, 0.7901]], "relaxed_in": "r²SCAN", "starting_structure": "a calculated one from the Alexandria database"}, "ground_state": {"method": "r²SCAN", "program": "our DFT code", "energy_above_hull_meV_per_atom": 1, "magnetic_order": "antiferromagnetic"}, "run_times": {"this_property": ["Our DFT code, r²SCAN single point with Bader charges (12 atoms, 675 k-points, spin-polarised): 60 s on 16 vCPUs (AMD EPYC)."]}}